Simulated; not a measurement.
{"formula": "YMg", "space_group": "Pm-3m", "property": "relaxed structure and ground state", "method": {"name": "r²SCAN", "program": "dft", "in_general": "The crystal is relaxed with density functional theory in a plane-wave PAW code, using r²SCAN, a meta-GGA functional, with spin. DFT starts from a learned potential's guess (PET-MAD or PET-OMat) where that lies near the starting structure, and from the starting structure too where the guess goes far. A few collinear magnetic orders are tried wherever a moment survives, and the relaxation keeps the starting symmetry unless such an order lowers it. All this is at 0 K, for perfectly ordered crystals, without zero-point energy, spin–orbit coupling, a Hubbard U or long-range dispersion forces."}, "values": {"volume_Å3_per_atom": 27.76, "density_g_per_cm3": 3.39, "formation_energy_eV_per_atom": -0.112, "cohesive_energy_eV_per_atom": 3.03, "band_gap_eV": 0.0, "magnetic_order": "none"}, "structure": {"cell": {"a": 3.815}, "sites": [["Y", "1a", 0, 0, 0], ["Mg", "1b", 0.5, 0.5, 0.5]], "relaxed_in": "r²SCAN", "starting_structure": "a measured one from the Crystallography Open Database", "before_relaxation": {"space_group": "Pm-3m", "cell": {"a": 3.797}, "sites": [["Y", "1a", 0, 0, 0], ["Mg", "1b", 0.5, 0.5, 0.5]]}}, "measured": ["Measured at an unlisted temperature: a = 3.797 Å (Zanicchi et al., Journal of the Less-Common Metals 142, L31, 1988; COD 1539461). The relaxed volume is 1.4% larger."], "notes_on_the_results": {"notes": ["Relaxed YMg: space group Pm-3m, 2 atoms in the primitive cell, 27.76 Å³ per atom, 3.39 g/cm³", "Neighbours: Y has 8 Mg at 3.30 Å and 6 Y at 3.82 Å. Mg has 8 Y at 3.30 Å [cube]. The shortest Mg–Mg distance is 3.82 Å.", "Formation energy: −0.112 eV per atom, from hcp Y (space group P6_3/mmc, ferromagnetic in r²SCAN, unlike the real metal; the moments lower it by about 40 meV per atom) and hcp Mg (space group P6_3/mmc).", "Magnetism: no moments. No lower state came from starting with parallel or opposed spins.", "Band gap (r²SCAN): none, so it is a metal. The density of states at the Fermi level, averaged over about 0.1 eV, is 1.20 per eV per atom."]}, "run_times": {"this_calculation": ["r²SCAN single point, 9 runs: from 2 s (2 atoms, 11×11×11 k-mesh, light settings) to 5 s (4 atoms, 512 k-points, spin-polarised, light settings) on 4 vCPUs (AMD EPYC), summing to 30 s.", "r²SCAN relaxation, 2 runs (2 atoms): 3 s (13×13×13 k-mesh, 2 steps) and 5 s (4,000 k-points, 4 steps) on 4 vCPUs (AMD EPYC).", "r²SCAN single point with band energies (2 atoms, 864 k-points, bands at 140 k-points): 3 s on 4 vCPUs (AMD EPYC).", "Together these used 2.7 vCPU-minutes."]}}